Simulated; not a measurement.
{"formula": "Cs2MnNpO6", "space_group": "I4/mmm", "property": "orbital make-up of the electronic states", "method": {"name": "r²SCAN+U (U = 1.7 eV on Mn and 1 eV on Np), with Löwdin's projections of the states", "program": "dft", "known_error": "We haven't tested it with a U on an f shell, and without a U another choice of orbitals often changes a share by 10 to 60% of itself, and typically moves a centre by 0.1 eV, or by 0.3 for an early metal's d and 0.7 for a metal's p."}, "notes": ["The DFT code projects the states on free atoms' orbitals, made orthogonal by Löwdin's method, and our own script averages over energy, so counts and shares are approximate.", "A shell's centre is the mean energy of the middle 80% of its filled states, over all its element's atoms, and its marks are the means around their 10% and 90% points. Its count includes its share of the bonds, so a formally empty shell has one too.", "What a shell has below the lowest energy that is counted, as in the 2s bands of N, O and F, is left out, so its count can be short.", "Energies are from the valence-band top, and states are counted down to −12 eV, or −17 for Cs 5p. A shell may have gaps between its marks, so its centre is a mean and needn't be a level. Weight in a distant band can pull a mark far out, and the centre too.", "The U lowers the filled states of the shell that it acts on and raises the empty ones, so these figures depend on its size.", "In reality the 5f states of Np are much changed by spin–orbit coupling and by correlation, which are left out, so their figures are only a rough guide.", "The shares of the highest filled and the lowest empty state are means over any states that are degenerate with them. Those within 0.3 eV can differ, since a flatter band nearby can outweigh that state.", "The rest of the states lies in shells that aren't named, such as most elements' outer s, or in no orbital, as between the atoms. Most metals' empty p shells aren't projected on, so their neighbours' counts and shares take in part of that weight.", "The empty d shell of Cs isn't projected on, so the other atoms' shares take in part of that weight.", "The d shell of Np is wide enough to take in part of the neighbours' states, so its weight in the filled states can be too high.", "These states are calculated without spin–orbit coupling, which would split Cs 5p.", "The remaining notes are on the crystal's structure and ground state.", "In our tests on oxides, the gap in r²SCAN with a U missed measured ones by 0.5 eV on average, and was about as often too wide as too narrow.", "With spin–orbit coupling a gap in r²SCAN+U is usually too narrow, so it needn't be nearer the real one than the gap without.", "r²SCAN+U can choose the wrong magnetic order, or give one to a crystal that really has none."], "caution": "The crystal's structure or ground state is in some doubt; see the notes after the results.", "values": {"filled_shells": {"Cs 5p": {"electrons_per_atom": 5.9, "centre_eV": -7.11, "lower_mark_eV": -7.7, "upper_mark_eV": -5.4}, "Mn 3d": {"electrons_per_atom": 4.9, "centre_eV": -3.69, "lower_mark_eV": -5.0, "upper_mark_eV": -1.2}, "Np 6d": {"electrons_per_atom": 1.8, "centre_eV": -3.91, "lower_mark_eV": -6.7, "upper_mark_eV": -2.1}, "Np 5f": {"electrons_per_atom": 3.5, "centre_eV": -2.7, "lower_mark_eV": -3.8, "upper_mark_eV": -1.3}, "O 2p": {"electrons_per_atom": 4.7, "centre_eV": -2.57, "lower_mark_eV": -4.6, "upper_mark_eV": -0.7}}, "shares_within_0.3_eV_of_the_valence_band_top_percent": {"O 2p": 97, "Np 5f": 1, "the rest": 1}, "shares_within_0.3_eV_of_the_conduction_band_bottom_percent": {"Np 5f": 94, "O 2p": 4, "Mn 3d": 1, "the rest": 1}, "shares_of_the_highest_filled_state_percent": {"O 2p": 100}, "shares_of_the_lowest_empty_state_percent": {"Np 5f": 100}}, "structure": {"cell": {"a": 5.669, "c": 10.88}, "sites": [["Cs", "4d", 0, 0.5, 0.25], ["Mn", "2a", 0, 0, 0], ["Np", "2b", 0, 0, 0.5], ["O", "4e", 0, 0, 0.3294], ["O", "8h", 0.2362, 0.2362, 0]], "relaxed_in": "r²SCAN+U (U = 1.7 eV on Mn and 1 eV on Np)", "starting_structure": "a calculated one from the Alexandria database"}, "ground_state": {"method": "r²SCAN+U", "program": "dft", "energy_above_hull_meV_per_atom": 169, "magnetic_order": "antiferromagnetic"}, "notes_on_the_results": {"notes": ["The highest energy at which Cs 5p holds most of the states is −6.49 eV, and the next band begins 0.95 eV above that.", "The remaining notes are on the crystal's structure and ground state.", "The electrons with a U may settle in several states, and this is the lowest that a search found in this cell."]}, "run_times": {"this_property": ["r²SCAN+U single point with density of states (20 atoms, 100 k-points, 567-point k-mesh for the density of states, spin-polarised): 84 s on 16 vCPUs (Intel Xeon)."]}}